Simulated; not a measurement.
{"formula": "CaPd4Pt2", "space_group": "I4/mmm", "property": "electric field gradients and quadrupole couplings", "method": {"name": "r²SCAN", "program": "our DFT code", "known_error": "In our tests on 74 crystals, 83 quadrupole couplings of various elements lay typically 10% from the measured ones, and within 25% four times in five, though small ones can be far off."}, "notes": ["The gradients are for atoms at rest. Vzz is the tensor's principal value of largest size. A coupling is the size of eQVzz/h, for the isotope's tabulated quadrupole moment Q (Stone, IAEA, INDC(NDS)-0833, 2021). The gradients are calculated with harder PAW data than usual, which can change the gradients at elements other than Pt by about a tenth.", "Spin–orbit coupling is left out, which can move the gradients at and beside Pt. In our tests it moved some heavy elements' by next to nothing, and Bi's in Bi₂Se₃ by over half.", "The gradient at Pd and Pt is what is left of large parts that cancel. In our repeats of gradients over 0.3 × 10²¹ V/m² that passed our other checks, our DFT code's and VASP's sizes differed by over a quarter at 3 of 36 sites of Pd and 12 of 55 of Pt."], "caution": "Some of these results are doubtful; see the notes after them.", "values": {"sites": {"Ca": {"Vzz_1e21_V_per_m2": 1.49, "asymmetry": 0.0, "isotope": "43Ca", "quadrupole_coupling_size_MHz": 1.47, "highest_NQR_line_MHz": 0.315}, "Pd": {"Vzz_1e21_V_per_m2": 4.13, "asymmetry": 0.72, "isotope": "105Pd", "quadrupole_coupling_size_MHz": 65.9, "highest_NQR_line_MHz": 18.2}}}, "structure": {"cell": {"a": 6.684, "c": 5.3}, "sites": [["Ca", "2a", 0, 0, 0], ["Pd", "8h", 0.2961, 0.2961, 0], ["Pt", "4d", 0, 0.5, 0.25]], "relaxed_in": "r²SCAN", "starting_structure": "a calculated one from the Alexandria database"}, "ground_state": {"method": "r²SCAN", "program": "our DFT code", "energy_above_hull_meV_per_atom": 55, "magnetic_order": "none"}, "notes_on_the_results": {"notes": ["At Pt, a coarser mesh of k-points changes the gradient by 6%.", "By Löwdin's projections, Pt's d orbitals hold 8.95 electrons, and dxy + dx²−y² − (dxz + dyz)/2 − dz² is +0.16, with z along the axis of Vzz. These counts move charge from anions to cations, so they compare only between sites with like neighbours, and to about 0.03 electron. A positive imbalance makes Vzz more positive, but uneven p orbitals, which aren't counted, often outweigh it.", "At Ca and Pd, a coarser mesh of k-points may change the gradient by up to a quarter, or by 0.04 × 10²¹ V/m² where it is small."]}, "run_times": {"this_property": ["Our DFT code, r²SCAN single point with electric field gradients (7 atoms, 16×16×16 k-mesh, 800 eV cutoff): 33 s on 16 vCPUs (AMD EPYC).", "Our DFT code, r²SCAN single point with electric field gradients (7 atoms, 1,536 k-points, 800 eV cutoff): 62 s on 4 vCPUs (AMD EPYC).", "Our DFT code, r²SCAN single point (7 atoms, 720 k-points): 20 s on 4 vCPUs (AMD EPYC).", "Together these used 14 vCPU-minutes."]}}